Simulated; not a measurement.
{"formula": "KCaBr2Cl", "space_group": "Cmcm", "property": "band gap", "method": {"name": "HSE06, without phonons or spin–orbit coupling, but for the values that name the coupling", "program": "dft"}, "notes": ["Coordinates of k are in the reciprocal axes of the conventional cell."], "structure": {"cell": {"a": 4.218, "b": 13.89, "c": 10.166}, "sites": [["K", "4c", 0, 0.265, 0.25], ["Ca", "4a", 0, 0, 0], ["Br", "8f", 0, 0.3633, 0.5577], ["Cl", "4c", 0, 0.9309, 0.25]], "relaxed_in": "r²SCAN+rVV10", "starting_structure": "a calculated one, made by putting other elements into a structure from the Materials Project or the Crystallography Open Database and relaxing it with the learned potential PET-OMat"}, "values": {"band_gap_eV": 5.96, "gap_type": "indirect", "valence_top_at": "Γ", "conduction_bottom_at": "zone-boundary point k = (0, 1, 0)", "least_direct_gap_eV": 6.0, "least_direct_gap_at": "Γ", "band_gap_with_spin_orbit_eV": 5.88}, "ground_state": {"method": "r²SCAN+rVV10", "program": "dft", "energy_above_hull_meV_per_atom": 0, "band_gap_eV": 5.1, "magnetic_order": "none"}, "notes_on_the_results": {"notes": ["The gap with spin–orbit coupling is HSE06's, less the 0.08 eV that the coupling takes from the gap in r²SCAN on this structure."], "on_the_method": {"known_error": "In our tests on ten ionic halides to which it gave 4 to 6 eV, HSE06 was 1.1 to 2.6 eV narrower than the measured band gap."}}, "run_times": {"this_property": ["HSE06 single point with band energies (10 atoms, 24 k-points, bands at 4 k-points): 21 s on 16 vCPUs (Intel Xeon).", "r²SCAN single point, 2 runs (10 atoms): 13 s (48 k-points) and 13 s (144 k-points) on 4 vCPUs (Intel Xeon).", "r²SCAN single point with band energies, 2 runs (10 atoms, 48 k-points): 9 s (bands at 52 k-points) and 9 s (bands at 8 k-points) on 4 vCPUs.", "r²SCAN+SOC single point with band energies (10 atoms, 48 k-points, with a search for the band edges over many further k-points): 18 s on 16 vCPUs (Intel Xeon).", "Together these used 13 vCPU-minutes.", "Of these, the runs added for a study of the band edges with spin–orbit coupling (methods run: r²SCAN, r²SCAN+SOC) used 7.7 vCPU-minutes.", "A calculation may also rest on runs that weren't added for it."]}}